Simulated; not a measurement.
{"formula": "LiScIn2I6", "space_group": "R3", "property": "Bader charges", "method": {"name": "r²SCAN+rVV10, with Bader's analysis of the density", "program": "our DFT code", "known_error": "In our tests on over 100 crystals, our DFT code's and VASP's mean charges of an element differed by 0.01 e in the median, and by about 0.3 e at most, in perchlorates, where our DFT code's match a calculation with all the electrons."}, "notes": ["A Bader charge is not an oxidation state: in a salt it's usually smaller, and in an alloy it also counts how the atoms share the space.", "Our own script averages the atoms' charges, and gives any maximum of the density on a bond between two like atoms of a non-metal or metalloid to those atoms.", "The values leave out spin–orbit coupling.", "The remaining notes are on the crystal's structure and ground state.", "The gap of a halide in r²SCAN+rVV10 is typically 25 to 35% too narrow, by our tests.", "With spin–orbit coupling a gap in r²SCAN+rVV10 is usually too narrow, so it needn't be nearer the real one than the gap without."], "values": {"mean_charges_e": {"Li": 0.91, "Sc": 1.8, "In": 0.68, "I": -0.68}, "mean_basin_volumes_Å3": {"Li": 4.2, "Sc": 11.4, "In": 33.5, "I": 47.6}}, "structure": {"cell": {"a": 8.078, "c": 19.542}, "sites": [["Li", "3a", 0, 0, 0], ["Sc", "3a", 0, 0, 0.4944], ["In", "3a", 0, 0, 0.2742], ["In", "3a", 0, 0, 0.7823], ["I", "9b", 0.0041, 0.4235, 0.2421], ["I", "9b", 0.0892, 0.743, 0.0743]], "relaxed_in": "r²SCAN+rVV10", "starting_structure": "a calculated one from the Alexandria database"}, "ground_state": {"method": "r²SCAN+rVV10", "program": "our DFT code", "energy_above_hull_meV_per_atom": 47, "magnetic_order": "none"}, "run_times": {"this_property": ["Our DFT code, r²SCAN+rVV10 single point with Bader charges (10 atoms, 5×5×5 k-mesh): 57 s on 4 vCPUs (Intel Xeon)."]}}